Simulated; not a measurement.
{"formula": "Ba2As6O11", "space_group": "P1", "property": "large polarons", "method": {"name": "r²SCAN, by Fröhlich's model and Feynman's solution of it, from the band masses, the Born charges and the vibrations at Γ", "program": "dft", "known_error": "In our tests on six simple semiconductors and halides, the electrons' coupling lay within 20% of the value that follows from measurements in five (listed by Devreese, arXiv:cond-mat/0004497) and was half of it in CuCl (whose measured phonon we took from memory), and holes, edges of d or f bands and compounds of Pb, Bi or Po weren't tested."}, "notes": ["Spin–orbit coupling is left out. Where an edge is made of the levels of As, other than s levels, it can change that carrier's mass severalfold, and the other values change with the mass.", "Masses are in electron masses, at the polar phonons' energy from each band edge, and α is the Fröhlich coupling. The model leaves out short-range forces, which can trap a carrier whatever its α.", "Here k is in the reciprocal vectors of the cell that is given.", "The remaining notes are on the crystal's structure and ground state.", "The gap in r²SCAN is typically 20 to 30% too narrow, by our tests."], "structure": {"cell": {"a": 5.278, "b": 7.129, "c": 9.105, "alpha": 71.04, "beta": 86.42, "gamma": 82.83}, "sites": [["Ba", "1a", 0, 0, 0], ["Ba", "1a", 0.4692, 0.6168, 0.8624], ["As", "1a", 0.0404, 0.897, 0.5439], ["As", "1a", 0.4887, 0.7026, 0.3467], ["As", "1a", 0.499, 0.1804, 0.2658], ["As", "1a", 0.507, 0.166, 0.7059], ["As", "1a", 0.969, 0.4379, 0.1805], ["As", "1a", 0.9818, 0.4286, 0.6164], ["O", "1a", 0.1142, 0.9579, 0.7], ["O", "1a", 0.2365, 0.71, 0.2395], ["O", "1a", 0.2379, 0.2655, 0.1332], ["O", "1a", 0.2361, 0.3325, 0.7545], ["O", "1a", 0.3532, 0.7672, 0.5164], ["O", "1a", 0.5249, 0.9853, 0.881], ["O", "1a", 0.597, 0.9484, 0.2354], ["O", "1a", 0.7231, 0.3052, 0.1222], ["O", "1a", 0.7378, 0.3207, 0.753], ["O", "1a", 0.9052, 0.6612, 0.6535], ["O", "1a", 0.964, 0.62, 0.0066]], "relaxed_in": "r²SCAN", "starting_structure": "a calculated one from the Alexandria database"}, "values": {"electron_frohlich_coupling": null, "electron_polaron_binding_meV": null, "electron_polaron_mass_m_e": null, "hole_frohlich_coupling": 8.29, "hole_polaron_binding_meV": null, "hole_polaron_mass_m_e": null, "mean_longitudinal_polar_phonon_meV": 38}, "ground_state": {"method": "r²SCAN", "program": "dft", "energy_above_hull_meV_per_atom": 0, "magnetic_order": "none"}, "notes_on_the_results": {"notes": ["ε∞ is 3.65 and ε₀ is 11.9, and 1/ε∞ − 1/ε₀, as a mean over directions, is 0.188. The longitudinal polar modes that screen most lie between 11 and 95 meV. One mean stands for them only roughly.", "Electrons, at Γ: by our interpolation, one of their bands is flat, or curves the other way, in some direction, so no mass is given, and the model isn't applied.", "Holes, at the zone-boundary point k = (0.5, 0, 0): the conductivity mass is 4.5, and α uses ⟨√m⟩² = 4.3. Summed over the polar modes, α is 8.29, and with a mean phonon of 37 meV the length √(ħ/2mω) is 4.9 Å. The polaron is bound by 379 meV, and its mass is 220. With the band's anisotropy, the coupling adds to the polaron's mass, to first order, as α = 9.27 would in a round band. By direction and band, the masses run from about 2.2 to 14 or more, so one mass stands for them only roughly. The polaron's binding and mass count as no value, since so strongly coupled a carrier may well trap itself and hop, which a large polaron's model doesn't describe.", "Each band within 0.12 eV of an edge is calculated out to 0.4 Å⁻¹ from it, and interpolated smoothly between the calculated directions. The conductivity mass is from the carriers' mean squared speed in those bands, by Boltzmann's weights. Their kT is set to two fifths of the phonons' energy, so that a parabolic band's current would be carried at that energy.", "For the coupling and the range of masses, a band is taken as a parabola in each direction, which understates α and the polaron's mass where it flattens further out. Where it doesn't reach the phonons' energy, the parabola is fitted where it comes nearest to that, and is rough. In the coupling, a split-off band counts by its Boltzmann factor at 300 K, or is left out if it's over 0.04 eV away and flat in some direction. A polaron's mass is the conductivity mass times the factor that Feynman's whole solution gives for the ellipsoid that best fits its band."]}, "run_times": {"this_property": ["r²SCAN DFPT Γ-point phonons, permittivity and Born charges with their ground state (19 atoms, 36 k-points, further k-points of its own for the field's response): 1.8 min on 16 vCPUs (Intel Xeon).", "r²SCAN single point with band energies, 2 runs (19 atoms, 36 k-points, bands at 189 k-points): 48 to 50 s each on 16 vCPUs (Intel Xeon).", "r²SCAN single point with band energies (19 atoms, 36 k-points, bands at 190 k-points): 2.3 min on 4 vCPUs (Intel Xeon).", "Together these used 64 vCPU-minutes."]}}